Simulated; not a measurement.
{"formula": "Ba2Pd3ZnGe4", "space_group": "P-4m2", "property": "relaxed structure and formation energy", "method": {"name": "r²SCAN", "program": "dft", "known_error": "On alloys and other crystals with few anions or none in our tests, it missed measured formation enthalpies by 0.05 eV per atom and volumes by 1.5% on average. Its competing phases and elements may have used any of our builds. Put on one zero, their energies agreed within 0.13 meV per atom in nine of ten, but about one magnetic run in fifty ended in another state."}, "notes": ["A learned potential took the relaxation's first steps, and DFT finished it. No distortion of lower symmetry was looked for, except any that an order of spins or orbitals brings, so the crystal may be unstable against one.", "The hull is built from a list of measured and predicted phases of these elements, in the same method. Most of those were relaxed by a learned potential and then loosely by DFT, which in a few left the potential's cell as it was.", "In our tests the cohesive energies of 22 transition metals missed by 0.4 eV per atom on average, and a compound carries its elements' errors in proportion.", "The states at the Fermi level are averaged over about 0.1 eV.", "A label such as Pd1 counts that element's sites, in the structure's order.", "Our list of phases has no other structure of this formula, so none was compared."], "values": {"formation_energy_eV_per_atom": -0.606, "energy_above_hull_meV_per_atom": 61, "cohesive_energy_eV_per_atom": 3.94, "band_gap_eV": 0.0, "states_at_fermi_level_per_eV_per_atom": 0.49, "unenhanced_sommerfeld_coefficient_mJ_per_K2_per_mol_of_atoms": 1.16, "density_g_per_cm3": 7.45, "volume_Å3_per_atom": 21.17, "magnetic_order": "none", "dimensions_of_bonding": 3, "is_polar": false, "nearest_neighbours_Å": {"Pd–Ge": 2.57, "Zn–Ge": 2.61, "Ba–Ge": 3.44}, "neighbours": {"Ba": "8 Ge at 3.44 Å, 6 Pd at 3.46 Å and 2 Zn at 3.46 Å [1 more Ge at 3.94 Å]", "Pd1": "4 Ge at 2.61 Å, 4 Zn at 3.18 Å and 4 Ba at 3.46 Å", "Pd2": "5 Ge (4 at 2.57 and 1 at 2.66 Å) and 4 Ba at 3.46 Å", "Zn": "4 Ge at 2.61 Å, 4 Pd at 3.18 Å and 4 Ba at 3.46 Å", "Ge1 and Ge2": "4 Pd at 2.57 Å, 4 Ge at 3.18 Å and 4 Ba at 3.44 Å", "Ge3": "3 Pd (2 at 2.61 and 1 at 2.66 Å), 2 Zn at 2.61 Å and 4 Ba at 3.44 Å [1 more Ba at 3.94 Å]"}, "lowest_mixture_of_other_formulas": [{"formula": "BaPd2Ge2", "space_group": "Cmcm", "share_of_atoms": 0.5, "formation_energy_eV_per_atom": -0.717, "structure_is_from": "Alexandria"}, {"formula": "BaGe2", "space_group": "Pnma", "share_of_atoms": 0.3, "formation_energy_eV_per_atom": -0.631, "structure_is_from": "the Materials Project"}, {"formula": "PdZn", "space_group": "P4/mmm", "share_of_atoms": 0.2, "formation_energy_eV_per_atom": -0.596, "structure_is_from": "the Materials Project"}], "energy_above_that_mixture_meV_per_atom": 61}, "structure": {"cell": {"a": 4.499, "c": 10.459}, "sites": [["Ba", "2g", 0, 0.5, 0.2507], ["Pd", "1a", 0, 0, 0], ["Pd", "2g", 0, 0.5, 0.6198], ["Zn", "1b", 0.5, 0.5, 0], ["Ge", "1c", 0.5, 0.5, 0.5], ["Ge", "1d", 0, 0, 0.5], ["Ge", "2g", 0, 0.5, 0.8739]], "relaxed_in": "r²SCAN", "before_relaxation": {"source": "a calculated one from the Alexandria database", "space_group": "P-4m2", "cell": {"a": 4.529, "c": 10.565}, "sites": [["Ba", "2g", 0, 0.5, 0.2508], ["Pd", "1a", 0, 0, 0], ["Pd", "2g", 0, 0.5, 0.6217], ["Zn", "1b", 0.5, 0.5, 0], ["Ge", "1c", 0.5, 0.5, 0.5], ["Ge", "1d", 0, 0, 0.5], ["Ge", "2g", 0, 0.5, 0.8716]]}}, "notes_on_the_results": {"notes": ["The formation energy is relative to bcc Ba, fcc Pd (ferromagnetic in r²SCAN, unlike the real metal; the moments lower that metal by about 10 meV per Pd atom), hcp Zn and diamond Ge.", "No lower state came from starting with parallel or opposed spins."]}, "run_times": {"relaxation_and_ground_state": ["The learned potential PET-MAD, first guess at the structure, which DFT may not use (10 atoms): 11 s on 4 vCPUs (Intel Xeon).", "r²SCAN single point, 10 runs: from 12 s (10 atoms, 144 k-points, light settings) to 40 s (10 atoms, 144 k-points, spin-polarised, light settings) on 4 vCPUs, summing to 4.3 min.", "r²SCAN single point (20 atoms, 72 k-points, spin-polarised, light settings): 19 s on 16 vCPUs (AMD EPYC).", "r²SCAN relaxation, 2 runs (10 atoms): 8 s (196 k-points, 5 steps) and 12 s (432 k-points, 4 steps) on 16 vCPUs (AMD EPYC).", "r²SCAN single point with band energies (10 atoms, 216 k-points, bands at 121 k-points): 11 s on 16 vCPUs (AMD EPYC).", "Together these used 31 vCPU-minutes."]}}